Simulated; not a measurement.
{"formula": "CsCmS4", "space_group": "P4/nbm", "property": "refractive index and optical absorption", "method": {"name": "r²SCAN+rVV10 by independent particles, moved to HSE06's gap, without excitons, local fields, phonons or spin–orbit coupling", "program": "dft", "known_error": "We have no test on magnets, and in our tests on 54 other crystals with direct gaps over 1.2 eV, it missed the refractive index measured below the gap by 3% on average."}, "notes": ["The onsets share the error of HSE06's gap. We have no test on such magnets, and in our tests on four magnetic dioxides of actinides HSE06 missed the measured gap by 0.3 eV on average.", "The remaining notes are on the crystal's structure and ground state.", "Nearly all the compounds of Cm from which the hull is built are copies of like elements' compounds, so a missing competing phase is likelier than usual.", "The gap in r²SCAN+rVV10 is typically 20 to 30% too narrow, by our tests.", "r²SCAN+rVV10 can choose the wrong magnetic order, or give one to a crystal that really has none."], "values": {"refractive_index_at_long_wavelengths": 2.37, "electronic_permittivity": 5.62, "refractive_index_at_589_nm": 2.52, "refractive_index_at_589_nm_by_polarisation": {"across c": 2.63, "along c": 2.27}, "birefringence_at_long_wavelengths": 0.294, "birefringence_at_589_nm": 0.363, "abbe_number": null, "onset_of_direct_absorption_at_1_per_μm_eV": 2.82, "onset_above_band_gap_eV": 0.71, "onset_of_direct_absorption_at_10_per_μm_eV": 3.26, "direct_absorption_at_589_nm_per_μm": 0, "efficiency_of_an_ideal_solar_cell_0.5_μm_thick_by_direct_absorption_percent": 5.1}, "structure": {"origin_choice": 2, "cell": {"a": 6.015, "c": 8.611}, "sites": [["Cs", "2a", 0.25, 0.25, 0], ["Cm", "2b", 0.25, 0.25, 0.5], ["S", "8m", 0.1263, 0.8737, 0.3087]], "relaxed_in": "r²SCAN+rVV10", "starting_structure": "a guess, made by putting other elements into another crystal's structure, with its cell estimated from like compounds, by learned potentials and a fit to DFT's volumes"}, "ground_state": {"method": "r²SCAN+rVV10", "program": "dft", "energy_above_hull_meV_per_atom": 9, "magnetic_order": "antiferromagnetic"}, "notes_on_the_results": {"notes": ["Every transition is moved up by 0.60 eV, which makes the least direct gap 2.42 eV, as in HSE06. The band gap in HSE06 is 2.11 eV, and without phonons nothing is absorbed between the two.", "The transition across r²SCAN+rVV10's least direct gap, at Γ, is forbidden or nearly so: its Kane energy 2|p|²/m is under 0.01 eV. The first transition at that point whose mean Kane energy is 1 eV or more lies 2.37 eV higher.", "Direct absorption that is under 1 per μm, but can still matter in a thick piece, begins at the least direct gap of 2.42 eV.", "Some polarisation reaches 1 per μm at 2.80 eV, and at 3.04 eV all of them do, a spread of 0.24 eV. By axis, it is first reached at 2.80 eV across c and 3.04 eV along c.", "Up to 9 eV, the mean ε₂, smoothed by 0.1 eV, has peaks of 3.6 at 3.8 eV, 5.9 at 5.1 eV, 8.5 at 6.0 eV and 7.3 at 7.9 eV.", "The mean index rises by 0.1456 from 656 to 486 nm, for an Abbe number of 10.4, which doesn't count, since the crystal absorbs at or near those wavelengths.", "Sunlight (AM1.5G) offers 12.2 mA/cm² above the band gap of 2.11 eV, of which a film 500 nm thick on a mirror, with no reflection at its front, absorbs 3.1 by direct transitions. With only the radiative loss of a perfect absorber with that gap, a film's efficiency would be 5.1%. With so indirect a gap a real film also absorbs with a phonon's help, as silicon does, and could be far more efficient.", "In a magnet one shift for all transitions is crude, and those within an ion's own shell, which colour many such crystals, are missing. Local fields, which are strong in a molecule or a molecular ion, would lower the index most along its bonds, and can halve the birefringence. If p, d or f levels of Cm form a band edge, spin–orbit coupling mixes them, which can brighten a weak or forbidden transition, though not one that parity forbids, and can shrink the spread between polarisations. r²SCAN+rVV10 misplaces the f levels of Cm, so the transitions from or to them are unreliable."]}, "run_times": {"this_property": ["HSE06 single point with band energies (12 atoms, 32 k-points, bands at 1 k-point, spin-polarised): 2.9 min on 16 vCPUs (Intel Xeon).", "r²SCAN+rVV10 single point with independent-particle optics, 2 runs (12 atoms, 108 k-points, spin-polarised): 2.6 min (1 k-point for the optics, 46 empty bands) and 19 min (81 empty bands, k·p interpolation between the k-points) on 4 vCPUs (Intel Xeon).", "Together these used 2.2 vCPU-hours."]}}